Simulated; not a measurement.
{"formula": "SrCrO4", "space_group": "P2_1/c", "property": "relaxed structure and ground state", "method": {"name": "r²SCAN", "program": "VASP 6.6.1", "in_general": "The crystal is relaxed with density functional theory in VASP, a plane-wave PAW code, using r²SCAN, a meta-GGA functional, with spin. DFT starts from a learned potential's guess (PET-MAD or PET-OMat) where that lies near the starting structure, and from the starting structure too where the guess goes far. A few collinear magnetic orders are tried wherever a moment survives, and the relaxation keeps the starting symmetry unless such an order lowers it. All this is at 0 K, for perfectly ordered crystals, without zero-point energy, spin–orbit coupling, a Hubbard U or long-range dispersion forces. VASP gives the energies, forces and stresses, and our own optimiser moves the atoms and the cell, with the stress corrected for the finite cutoff."}, "structure": {"cell": {"a": 6.734, "b": 7.393, "c": 8.595, "beta": 126.54}, "sites": [["Sr", "4e", 0.1712, 0.1577, 0.2731], ["Cr", "4e", 0.3118, 0.665, 0.1972], ["O", "4e", 0.1197, 0.662, 0.6198], ["O", "4e", 0.2, 0.5044, 0.2568], ["O", "4e", 0.3302, 0.6017, 0.0241], ["O", "4e", 0.4073, 0.22, 0.1215]], "relaxed_in": "r²SCAN", "starting_structure": "a measured one from the Crystallography Open Database", "before_relaxation": {"space_group": "P2_1/c", "cell": {"a": 6.741, "b": 7.375, "c": 8.591, "beta": 126.77}, "sites": [["Sr", "4e", 0.1699, 0.159, 0.2719], ["Cr", "4e", 0.3108, 0.6649, 0.1977], ["O", "4e", 0.1177, 0.6627, 0.6201], ["O", "4e", 0.2022, 0.5055, 0.2584], ["O", "4e", 0.3275, 0.6012, 0.0256], ["O", "4e", 0.4105, 0.2179, 0.1224]]}}, "values": {"volume_Å3_per_atom": 14.32, "density_g_per_cm3": 3.93, "formation_energy_eV_per_atom": -2.562, "cohesive_energy_eV_per_atom": 5.31, "band_gap_eV": 3.12, "least_direct_gap_eV": 3.14, "magnetic_order": "none"}, "measured": ["Measured at an unlisted temperature: a = 6.741 Å, b = 7.375 Å, c = 8.591 Å and β = 126.77° (Effenberger and Pertlik, Zeitschrift für Kristallographie, 1986; COD 9014695). The relaxed volume is 0.5% larger. In the measured cell, the relaxed fractional coordinates put every atom within 0.03 Å of its measured place."], "notes_on_the_results": {"notes": ["Relaxed SrCrO₄: space group P2_1/c, 24 atoms in the primitive cell, 14.32 Å³ per atom, 3.93 g/cm³", "Neighbours: Sr has 9 O at 2.58 to 2.93 Å [1 more O at 3.29 Å]. Cr has 4 O (2 at 1.63, 1 at 1.64 and 1 at 1.65 Å) [CrO₄ tetrahedron, angles 106 to 112°]. O1 has 1 Cr at 1.65 Å and 3 Sr (1 at 2.63, 1 at 2.71 and 1 at 2.93 Å). O2 has 1 Cr at 1.64 Å and 2 Sr at 2.58 and 2.61 Å. O3 has 1 Cr at 1.63 Å and 2 Sr at 2.59 and 2.74 Å. O4 has 1 Cr at 1.63 Å and 2 Sr at 2.58 and 2.63 Å. The shortest Sr–Cr distance is 3.34 Å.", "Formation energy: −2.562 eV per atom, from fcc Sr (space group Fm-3m, ferromagnetic in r²SCAN, unlike the real metal; the moments lower it by about 8 meV per atom), antiferromagnetic bcc Cr (space group Im-3m) and O₂ molecules.", "Magnetism: no moments survive from a start with parallel spins.", "Band gap (r²SCAN): 3.12 eV, indirect, from the zone-boundary point k = (0.5, 0, 0) to a point near k = (0.1, 0.17, 0.13). The least direct gap is 3.14 eV, at a point near k = (0.5, 0.09, 0). Here k is in the reciprocal axes of the conventional cell."]}, "run_times": {"this_calculation": ["The learned potential PET-OMat, first guess at the structure, which DFT may not use (24 atoms): 11 s on 4 vCPUs (AMD EPYC).", "VASP, r²SCAN single point (24 atoms, 16 k-points, spin-polarised, light settings): 11 min on 4 vCPUs (AMD EPYC).", "VASP, r²SCAN single point (24 atoms, 60 k-points): 7.0 min on 16 vCPUs (AMD EPYC).", "The learned potential PET-OMat, finite-difference Hessian to precondition DFT's relaxation (24 atoms): 12 s on 4 vCPUs (AMD EPYC).", "VASP, r²SCAN relaxation (24 atoms, 16 k-points, 5 steps): 14 min on 16 vCPUs (AMD EPYC).", "VASP, r²SCAN single point with band energies (24 atoms, 36 k-points, bands at 143 k-points): 17 min on 16 vCPUs (AMD EPYC).", "Together these used 11 vCPU-hours."]}}